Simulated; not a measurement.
{"formula": "CsTlSnSe2", "space_group": "C2/m", "property": "effective masses", "method": {"name": "r²SCAN+rVV10 without spin–orbit coupling or phonons, as the bare bands' conductivity masses, averaged over each edge's carriers at 300 K", "program": "The DFT code and BoltzTraP2 26.3.1", "known_error": "In our tests against HSE06 with spin–orbit coupling, r²SCAN's mean masses were 8% off for the electrons of 12 semiconductors and 13% off for the holes of nine, which were mostly too light."}, "notes": ["A carrier's mass is the harmonic mean over directions.", "The distance to the next band is the least at one k-point, among the states within 0.1 eV of the edge.", "Spin–orbit coupling on its heavy atoms can change the masses markedly.", "Coordinates of k are in the reciprocal axes of the conventional cell.", "The remaining notes are on the crystal's structure and ground state.", "Without spin–orbit coupling, a narrow gap in r²SCAN+rVV10 of a compound of Sb, Te, Hg or Tl can be too wide as well as too narrow."], "caution": "The crystal's structure or ground state is in some doubt; see the notes after the results.", "structure": {"cell": {"a": 17.015, "b": 4.255, "c": 12.295, "beta": 126}, "sites": [["Cs", "4i", 0.2342, 0, 0.1983], ["Tl", "4i", 0.0999, 0, 0.4633], ["Sn", "4i", 0.4642, 0, 0.1175], ["Se", "4i", 0.1046, 0, 0.818], ["Se", "4i", 0.3573, 0, 0.6638]], "relaxed_in": "r²SCAN+rVV10", "starting_structure": "a calculated one from the Alexandria database"}, "values": {"electron_mass_mₑ": 0.33, "electron_masses_by_direction_mₑ": {"along b": 0.18, "at 8° from c": 0.35, "at 8° from the normal to the bc plane": 1.7}, "electron_density_of_states_mass_mₑ": 0.47, "effective_density_of_conduction_states_at_300_K_per_cm3": 8e+18, "conduction_bottom_at": "zone-boundary point k = (1, 0, 0)", "distance_to_the_next_conduction_band_eV": 1.14, "hole_mass_mₑ": 1.3, "hole_masses_by_direction_mₑ": {"at 9° from c": 0.82, "along b": 1.2, "at 9° from the normal to the bc plane": 4.0}, "hole_density_of_states_mass_mₑ": 3.0, "effective_density_of_valence_states_at_300_K_per_cm3": 1.3e+20, "valence_top_at": "near k = (0.05, 0.08, −0.49)", "distance_to_the_next_valence_band_eV": 0.34}, "ground_state": {"method": "r²SCAN+rVV10", "program": "dft", "energy_above_hull_meV_per_atom": 51, "magnetic_order": "none"}, "notes_on_the_results": {"notes": ["The remaining notes are on the crystal's structure and ground state.", "The crystal's strongest bonds, judged by their lengths, formed layers before its relaxation, and now form a three-dimensional network."]}, "run_times": {"this_property": ["r²SCAN+rVV10 single point with band energies, 6 runs (10 atoms, 81 k-points): from 8 s (bands at 118 k-points) to 25 s (bands at 257 k-points) on 16 vCPUs, summing to 84 s.", "r²SCAN+rVV10 single point with band energies (10 atoms, 81 k-points, bands at 1 k-point): 20 s on 4 vCPUs (Intel Xeon).", "BoltzTraP2, band interpolation and Boltzmann transport (10 atoms, 3 bands, 651 irreducible k-points): 27 s on 4 vCPUs (Intel Xeon).", "Together these used 26 vCPU-minutes."]}}